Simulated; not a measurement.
{"formula": "Y3Ga5O12", "space_group": "Ia-3d", "property": "an insulator's quasiparticle gap, as photoemission measures it", "method": {"name": "G₀W₀, starting from the crystal as relaxed in r²SCAN", "program": "dft", "settings": {"start": "HSE06"}, "as_run": ["G₀W₀ from HSE06, by the DFT code, on the structure that r²SCAN relaxed in the DFT code, with the screening's full dependence on frequency and without spin–orbit coupling or phonons."], "by_quantity": ["band gap, least direct gap: G₀W₀ from HSE06"], "in_general": "One step of many-body perturbation theory corrects a starting functional's band edges for screened exchange and correlation. Excitons, phonons and spin–orbit coupling, which usually lower absorption edges, are left out. Started from r²SCAN it averaged 0.1 eV above 24 simple solids' measured gaps, and started from HSE06 0.3, scattering by 0.2. From r²SCAN, shallow filled d levels left gaps too narrow, by 1.4 eV in CuCl and 0.5 in ZnO, probably partly because our basis is incomplete. The DFT code calculates the quasiparticle levels. Our own scripts extrapolate them in plane waves and k-points, interpolate the corrections onto the crystal's denser bands, and for heavy atoms may estimate spin–orbit coupling from its effect in r²SCAN."}, "notes": ["G₀W₀ from HSE06, by the DFT code, on the structure that r²SCAN relaxed in the DFT code, with the screening's full dependence on frequency and without spin–orbit coupling or phonons."], "values": {"band_gap_by_G₀W₀_from_HSE06_in_eV": 6.51, "least_direct_gap_by_G₀W₀_from_HSE06_in_eV": 6.51, "excess_of_the_least_direct_gap_over_the_band_gap_by_G₀W₀_from_HSE06_in_eV": 0}, "structure": {"cell": {"a": 12.282}, "sites": [["Y", "24c", 0.125, 0, 0.25], ["Ga", "16a", 0, 0, 0], ["Ga", "24d", 0.375, 0, 0.25], ["O", "96h", 0.0276, 0.0552, 0.6499]], "relaxed_in": "r²SCAN", "starting_structure": "a measured one from the Crystallography Open Database"}, "notes_on_the_results": {"notes": ["Band gap by G₀W₀: 6.51 eV, direct, at Γ. Other k-points, in another valley or along a flat band, lie so near an edge in energy that whether the gap is direct is too close to tell. Taken at face value, the valence band is 0.04 eV lower at N than at Γ.", "In HSE06, G₀W₀'s two edge states lie 5.35 eV apart. With bare exact exchange in place of HSE06's exchange and correlation they would lie 13.9 eV apart, so screening takes back 7.4 eV. The quasiparticles' weights Z are 0.81 at the top and 0.86 at the bottom.", "Convergence: 8 k-points, with the screening and the empty bands cut off at 100 eV, give an unconverged 6.11 eV. Extrapolating the mesh, from 2 and 8 points, changes that by −0.01 eV. Extrapolating the basis, by runs with harder PAW files and cutoffs of up to 260 eV on a coarser mesh, from r²SCAN, and by a remainder that is fitted to higher cutoffs in small cells, changes it by +0.42 eV. The numerical error is about ±0.08 eV, mostly from the basis.", "Spin–orbit coupling changes r²SCAN's gap by under 0.02 eV."], "on_the_method": {"caveats": ["The numerical error is about ±0.08 eV, mostly from the basis."], "uncertainty_of_the_calculation": {"band gap": "0.08 eV"}}}, "run_times": {"this_calculation": ["G₀W₀@HSE06 quasiparticle energies with their ground state (80 atoms, 2 k-points, 2,443 bands, 100 eV screening cutoff): 3.2 h on 16 vCPUs (Intel Xeon).", "G₀W₀@HSE06 quasiparticle energies with their ground state (80 atoms, 2×2×2 k-mesh, 2,443 bands, 100 eV screening cutoff): 3.3 h on 60 vCPUs (AMD EPYC).", "G₀W₀@r²SCAN quasiparticle energies with their ground state (80 atoms, 1 k-point, 2,443 bands, 100 eV screening cutoff): 4.7 min on 16 vCPUs (AMD EPYC).", "G₀W₀@r²SCAN quasiparticle energies with their ground state (80 atoms, 1 k-point, 2,683 bands, 105 eV screening cutoff): 6.2 min on 32 vCPUs (AMD EPYC).", "G₀W₀@r²SCAN quasiparticle energies with their ground state, 2 runs (80 atoms, 1 k-point): 18 min (4,878 bands, 165 eV screening cutoff) and 2.2 h (9,238 bands, 260 eV screening cutoff) on 60 vCPUs (AMD EPYC).", "r²SCAN+SOC single point with band energies (80 atoms, 3×3×3 k-mesh, with a search for the band edges over many further k-points): 42 min on 16 vCPUs (AMD EPYC).", "Together these used 410 vCPU-hours."]}}